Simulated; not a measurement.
{"material": "amorphous La₀.₉Si₀.₁O₁.₅₅ on GaAs", "family": "amorphous insulators on silicon, germanium and other cubic channels", "design": {"channel": "GaAs", "host": "La", "guest": "Si", "share": 0.1, "nitrogen": 0}, "what": "one periodic stack of amorphous La₀.₉Si₀.₁O₁.₅₅ and GaAs(001), with two interfaces", "formula": "Ga48La42As40O85Si5", "method": "A stack is periodic, with two abrupt interfaces on GaAs(001), and has no native oxide, interlayer, hydrogen or fixed charge. Both of the channel's faces end in Ga. The insulator has just enough extra anions to take the electrons of the faces' cut bonds. The insulator was melted and quenched between the faces by the learned potential PET-MAD, with every mass set to 25 u, under restraints that keep the channel whole, its back bonds free of anions, the anions apart and the film unpolarised. Then r²SCAN relaxed it for up to about eight steps at one k-point, with the channel's inner planes held, and lined up the two sides by the potentials at their atoms. The insulator's edges are medians over 6 cells of the glass alone, which PET-MAD quenched and r²SCAN relaxed. They are from PBE0 with 1/ε∞ of exact exchange, in one snapshot of PET-MAD's zero-point and 300 K vibrations. The channel's edges are HSE06's at r²SCAN's lattice, with the valence edge raised as spin–orbit coupling raises r²SCAN's. The code is our DFT code, but for the channel's lattice and spin–orbit shift and the glass's ε∞, which are VASP's.", "check_against_measurements": {"summary": "This method failed its check, against internal photoemission from one group on 12 channels and photoemission from seven groups on silicon. Between channels, a change in the insulator's conduction edge over the channel's valence edge was 0.68 eV off (root mean square), where 0.5 was allowed and predicting no change gives 0.70. A change of insulator was 0.69 eV off for electrons, against 0.64, and 0.87 for holes, against 0.92. Without silica, both were about twice as far off as predicting no change. Against internal photoemission, the conduction edges of insulators other than silica lay 0.5 eV too low on silicon, on average, and 0.5 eV too high on germanium. Barriers for holes were 0.7 eV too high on average, and Al₂O₃'s and HfO₂'s on silicon 0.9 to 2.3 eV too high. Nine of the alloy channels weren't compared, SiGe among them. The channel's gap, which the barrier for electrons subtracts, is unchecked, as are the density, the permittivity and the bonds.", "properties": {}}, "caveats": ["The potential feels no long-range field, and it sets where the ions near the interface end up, and so the interface's dipole. Melting eight pairs again in r²SCAN moved their mean barriers by up to 0.7 eV, and the standard errors leave that out.", "A stack has a gap if r²SCAN gives it over 0.3 eV at its one k-point. The others are averaged in, and the mean is unsound if they are the majority.", "By our own rule, a cell is partly crystallised if its cations' strongest Bragg peak is over half a perfect crystal's. Glassy ones have 0.15 to 0.4 of it, and some lie between.", "The hybrid's gaps of these glasses can miss those of real films by about 2 eV either way. Silica's is 9.9 eV against a measured 8.9 (Afanas'ev and Stesmans, 2000)."], "against_photoemission": "This very pair wasn't compared. In the check's AlLaO₃ on GaAs, the insulator's conduction edge over the channel's valence edge is 0.48 eV above one group's measured value, and the barrier for holes is 0.13 eV below what follows from that group's gap of the insulator. This design may miss by another amount.", "this_stack": {"electron_barrier_ev": 2.017, "hole_barrier_ev": 2.191, "r2scan_gap_at_one_k_point_ev": 1.897}, "mean_of_all_stacks": {"electron_barrier_ev": 2.08, "hole_barrier_ev": 2.129, "percent_with_a_gap": 100.0}, "partly_crystallised": false, "strongest_bragg_peak_of_the_cations": 0.227, "mean_atom_of_the_channel_faces": {"bonds_to_insulator_anions": 1.938, "bonds_to_insulator_cations": 0.0, "bonds_along_the_face": 0.0, "share_with_under_four_bonds": 0.062}, "largest_force_left_ev_angstrom": 0.072, "quench_ps": 13.8, "structure_from_learned_potential": {"lattice_angstrom": [[11.336, 0.0, 0.0], [0.0, 11.336, 0.0], [0.0, 0.0, 33.7]], "sites_fractional": [["Ga", 0.9738, 0.9802, 0.4025], ["Ga", 0.2885, 0.2782, 0.4186], ["Ga", 0.0419, 0.5041, 0.4222], ["Ga", 0.2201, 0.7322, 0.4228], ["Ga", 0.5575, 0.0247, 0.43], ["Ga", 0.7213, 0.2599, 0.4213], ["Ga", 0.4895, 0.491, 0.4233], ["Ga", 0.7856, 0.7758, 0.4217], ["As", 0.1433, 0.3781, 0.3757], ["As", 0.3942, 0.1203, 0.3847], ["As", 0.1325, 0.8736, 0.3748], ["As", 0.3758, 0.6337, 0.3828], ["As", 0.6163, 0.3835, 0.3766], ["As", 0.8722, 0.1476, 0.3787], ["As", 0.6387, 0.8817, 0.3816], ["As", 0.8819, 0.6156, 0.383], ["Ga", 0.0074, 0.2572, 0.3357], ["Ga", 0.2602, 0.0073, 0.3372], ["Ga", 0.9974, 0.7442, 0.3363], ["Ga", 0.2591, 0.5099, 0.3356], ["Ga", 0.4983, 0.2476, 0.3366], ["Ga", 0.7537, 0.0062, 0.3363], ["Ga", 0.5038, 0.7559, 0.3388], ["Ga", 0.7534, 0.5046, 0.3371], ["As", 0.125, 0.125, 0.2943], ["As", 0.375, 0.375, 0.2943], ["As", 0.125, 0.625, 0.2943], ["As", 0.375, 0.875, 0.2943], ["As", 0.625, 0.125, 0.2943], ["As", 0.875, 0.375, 0.2943], ["As", 0.625, 0.625, 0.2943], ["As", 0.875, 0.875, 0.2943], ["Ga", 0.0, 0.0, 0.2523], ["Ga", 0.25, 0.25, 0.2523], ["Ga", 0.0, 0.5, 0.2523], ["Ga", 0.25, 0.75, 0.2523], ["Ga", 0.5, 0.0, 0.2523], ["Ga", 0.75, 0.25, 0.2523], ["Ga", 0.5, 0.5, 0.2523], ["Ga", 0.75, 0.75, 0.2523], ["As", 0.125, 0.375, 0.2102], ["As", 0.375, 0.125, 0.2102], ["As", 0.125, 0.875, 0.2102], ["As", 0.375, 0.625, 0.2102], ["As", 0.625, 0.375, 0.2102], ["As", 0.875, 0.125, 0.2102], ["As", 0.625, 0.875, 0.2102], ["As", 0.875, 0.625, 0.2102], ["Ga", 0.0, 0.25, 0.1682], ["Ga", 0.25, 0.0, 0.1682], ["Ga", 0.0, 0.75, 0.1682], ["Ga", 0.25, 0.5, 0.1682], ["Ga", 0.5, 0.25, 0.1682], ["Ga", 0.75, 0.0, 0.1682], ["Ga", 0.5, 0.75, 0.1682], ["Ga", 0.75, 0.5, 0.1682], ["As", 0.125, 0.125, 0.1261], ["As", 0.375, 0.375, 0.1261], ["As", 0.125, 0.625, 0.1261], ["As", 0.375, 0.875, 0.1261], ["As", 0.625, 0.125, 0.1261], ["As", 0.875, 0.375, 0.1261], ["As", 0.625, 0.625, 0.1261], ["As", 0.875, 0.875, 0.1261], ["Ga", 0.9958, 0.0019, 0.0841], ["Ga", 0.2487, 0.2521, 0.0834], ["Ga", 0.0051, 0.496, 0.0828], ["Ga", 0.2513, 0.7487, 0.0847], ["Ga", 0.5019, 0.9999, 0.0857], ["Ga", 0.7477, 0.2502, 0.0836], ["Ga", 0.4987, 0.5001, 0.084], ["Ga", 0.7536, 0.7487, 0.0845], ["As", 0.1362, 0.3778, 0.037], ["As", 0.3741, 0.1203, 0.044], ["As", 0.1163, 0.8684, 0.0419], ["As", 0.3801, 0.63, 0.0422], ["As", 0.6191, 0.3733, 0.0402], ["As", 0.8708, 0.124, 0.0407], ["As", 0.6372, 0.8852, 0.0446], ["As", 0.8748, 0.6204, 0.0416], ["Ga", 0.9803, 0.2664, 0.0019], ["Ga", 0.2633, 0.9742, 0.0054], ["Ga", 0.0229, 0.7151, 0.0], ["Ga", 0.2541, 0.5247, 0.995], ["Ga", 0.5097, 0.2297, 0.0004], ["Ga", 0.7316, 0.0186, 0.9956], ["Ga", 0.4988, 0.7771, 0.0065], ["Ga", 0.7601, 0.4837, 0.0005], ["O", 0.6768, 0.3355, 0.8936], ["O", 0.2362, 0.7273, 0.8758], ["O", 0.0277, 0.2457, 0.7848], ["O", 0.2274, 0.0403, 0.9558], ["O", 0.8592, 0.1757, 0.6662], ["O", 0.0836, 0.289, 0.7062], ["O", 0.5674, 0.7431, 0.9583], ["La", 0.6372, 0.841, 0.5187], ["La", 0.7183, 0.2868, 0.829], ["O", 0.529, 0.3879, 0.5494], ["La", 0.008, 0.9834, 0.9446], ["O", 0.087, 0.4298, 0.9032], ["La", 0.8218, 0.213, 0.5089], ["O", 0.1057, 0.5557, 0.8112], ["O", 0.0383, 0.575, 0.6091], ["O", 0.2087, 0.3813, 0.5167], ["La", 0.1078, 0.8106, 0.7609], ["O", 0.0311, 0.2308, 0.5138], ["O", 0.7946, 0.954, 0.9504], ["La", 0.1603, 0.6753, 0.6485], ["La", 0.8763, 0.2441, 0.7299], ["La", 0.8763, 0.7205, 0.5923], ["La", 0.212, 0.2974, 0.652], ["La", 0.4908, 0.1915, 0.5733], ["O", 0.9065, 0.2922, 0.8554], ["O", 0.1534, 0.0918, 0.6368], ["O", 0.4458, 0.8909, 0.8893], ["Si", 0.3592, 0.4563, 0.7337], ["O", 0.003, 0.7957, 0.643], ["O", 0.6798, 0.6952, 0.7499], ["O", 0.7453, 0.7325, 0.4723], ["O", 0.2746, 0.415, 0.7707], ["O", 0.317, 0.1554, 0.8045], ["O", 0.3236, 0.1142, 0.5504], ["La", 0.9745, 0.0828, 0.8364], ["La", 0.3205, 0.9518, 0.5056], ["La", 0.4804, 0.7802, 0.7538], ["La", 0.1053, 0.3537, 0.8376], ["La", 0.1203, 0.1153, 0.5672], ["O", 0.0492, 0.9331, 0.8829], ["O", 0.378, 0.8721, 0.9835], ["O", 0.8449, 0.8993, 0.5406], ["Si", 0.8048, 0.0048, 0.5716], ["O", 0.6877, 0.6473, 0.5522], ["O", 0.4496, 0.8576, 0.6958], ["La", 0.0821, 0.4709, 0.7422], ["La", 0.3165, 0.9805, 0.6617], ["O", 0.3426, 0.5026, 0.9502], ["La", 0.0398, 0.4658, 0.5513], ["O", 0.7709, 0.0671, 0.8213], ["O", 0.7162, 0.7944, 0.8626], ["O", 0.8804, 0.6048, 0.8853], ["O", 0.5584, 0.9449, 0.7895], ["La", 0.7713, 0.9422, 0.7562], ["La", 0.1685, 0.1275, 0.7491], ["La", 0.8622, 0.3049, 0.6172], ["O", 0.4368, 0.8292, 0.548], ["O", 0.4527, 0.5808, 0.8736], ["O", 0.5122, 0.063, 0.6324], ["O", 0.0334, 0.4072, 0.467], ["Si", 0.3815, 0.2016, 0.845], ["O", 0.3024, 0.802, 0.6147], ["O", 0.1203, 0.941, 0.5308], ["O", 0.1236, 0.9823, 0.7999], ["La", 0.8071, 0.6599, 0.8209], ["O", 0.2684, 0.4833, 0.6966], ["La", 0.4407, 0.0331, 0.94], ["O", 0.357, 0.11, 0.8816], ["O", 0.9035, 0.8867, 0.4394], ["O", 0.9657, 0.7688, 0.9517], ["La", 0.3122, 0.591, 0.8216], ["O", 0.1255, 0.1754, 0.8725], ["La", 0.5964, 0.5402, 0.6026], ["O", 0.9076, 0.7851, 0.7755], ["La", 0.8639, 0.3989, 0.9143], ["La", 0.5507, 0.2319, 0.6714], ["La", 0.7496, 0.537, 0.4975], ["O", 0.4017, 0.2854, 0.627], ["O", 0.4306, 0.5714, 0.7525], ["O", 0.1398, 0.6271, 0.9752], ["O", 0.0709, 0.315, 0.6012], ["O", 0.0679, 0.6542, 0.7119], ["O", 0.5506, 0.544, 0.471], ["La", 0.6152, 0.9641, 0.8527], ["La", 0.0194, 0.8032, 0.4939], ["O", 0.8047, 0.8702, 0.6937], ["La", 0.0739, 0.6371, 0.9046], ["O", 0.7208, 0.5346, 0.9507], ["O", 0.6629, 0.1348, 0.4504], ["O", 0.6052, 0.109, 0.9791], ["O", 0.3782, 0.3888, 0.446], ["La", 0.3981, 0.4838, 0.5141], ["O", 0.2998, 0.7801, 0.7939], ["O", 0.159, 0.9371, 0.7088], ["O", 0.0205, 0.1972, 0.9543], ["O", 0.194, 0.2161, 0.4584], ["O", 0.1016, 0.6387, 0.4443], ["O", 0.3431, 0.3319, 0.862], ["O", 0.8401, 0.381, 0.5482], ["O", 0.8752, 0.3775, 0.9842], ["O", 0.5232, 0.1893, 0.834], ["La", 0.5013, 0.4135, 0.911], ["O", 0.5346, 0.7516, 0.6149], ["O", 0.8646, 0.471, 0.7289], ["O", 0.7637, 0.6248, 0.6403], ["O", 0.6989, 0.4893, 0.8097], ["O", 0.3492, 0.1373, 0.709], ["O", 0.6301, 0.0559, 0.7133], ["O", 0.6653, 0.3509, 0.6318], ["La", 0.9691, 0.9894, 0.6677], ["O", 0.2296, 0.8139, 0.4689], ["La", 0.3937, 0.7074, 0.9215], ["La", 0.206, 0.2531, 0.9275], ["La", 0.6459, 0.483, 0.7464], ["Si", 0.4132, 0.7509, 0.5885], ["O", 0.5136, 0.9473, 0.4755], ["La", 0.8565, 0.6742, 0.7003], ["La", 0.5029, 0.1386, 0.7603], ["O", 0.6773, 0.275, 0.757], ["O", 0.3945, 0.6109, 0.5759], ["Si", 0.1223, 0.307, 0.486], ["O", 0.9464, 0.64, 0.5295], ["O", 0.6846, 0.0621, 0.552], ["O", 0.4254, 0.2495, 0.9531], ["O", 0.7934, 0.9374, 0.6137], ["La", 0.6237, 0.9065, 0.6573], ["La", 0.7587, 0.7348, 0.9304], ["O", 0.7743, 0.3496, 0.4634], ["La", 0.2464, 0.9303, 0.853], ["O", 0.9392, 0.0491, 0.7369], ["O", 0.4663, 0.366, 0.7224], ["O", 0.8955, 0.1171, 0.5753]]}, "structure_after_r2scan": {"lattice_angstrom": [[11.336, 0.0, 0.0], [0.0, 11.336, 0.0], [0.0, 0.0, 33.7]], "sites_fractional": [["Ga", 0.9744, 0.9819, 0.4027], ["Ga", 0.2764, 0.2727, 0.4166], ["Ga", 0.0329, 0.5007, 0.4203], ["Ga", 0.2117, 0.7306, 0.4216], ["Ga", 0.5436, 0.0193, 0.4289], ["Ga", 0.7139, 0.2533, 0.4196], ["Ga", 0.4803, 0.4861, 0.422], ["Ga", 0.7797, 0.7753, 0.419], ["As", 0.1383, 0.3782, 0.3738], ["As", 0.3881, 0.1188, 0.3833], ["As", 0.1295, 0.8734, 0.3735], ["As", 0.3714, 0.6335, 0.3824], ["As", 0.6121, 0.382, 0.3757], ["As", 0.8693, 0.1459, 0.3782], ["As", 0.6328, 0.8813, 0.3801], ["As", 0.8776, 0.6148, 0.3815], ["Ga", 0.0051, 0.2553, 0.3354], ["Ga", 0.2586, 0.0063, 0.3367], ["Ga", 0.9953, 0.7431, 0.3361], ["Ga", 0.2583, 0.5095, 0.3355], ["Ga", 0.4957, 0.2458, 0.3363], ["Ga", 0.752, 0.0044, 0.3363], ["Ga", 0.5017, 0.7539, 0.3387], ["Ga", 0.7506, 0.5019, 0.3367], ["As", 0.125, 0.125, 0.2943], ["As", 0.375, 0.375, 0.2943], ["As", 0.125, 0.625, 0.2943], ["As", 0.375, 0.875, 0.2943], ["As", 0.625, 0.125, 0.2943], ["As", 0.875, 0.375, 0.2943], ["As", 0.625, 0.625, 0.2943], ["As", 0.875, 0.875, 0.2943], ["Ga", 0.0, 0.0, 0.2523], ["Ga", 0.25, 0.25, 0.2523], ["Ga", 0.0, 0.5, 0.2523], ["Ga", 0.25, 0.75, 0.2523], ["Ga", 0.5, 0.0, 0.2523], ["Ga", 0.75, 0.25, 0.2523], ["Ga", 0.5, 0.5, 0.2523], ["Ga", 0.75, 0.75, 0.2523], ["As", 0.125, 0.375, 0.2102], ["As", 0.375, 0.125, 0.2102], ["As", 0.125, 0.875, 0.2102], ["As", 0.375, 0.625, 0.2102], ["As", 0.625, 0.375, 0.2102], ["As", 0.875, 0.125, 0.2102], ["As", 0.625, 0.875, 0.2102], ["As", 0.875, 0.625, 0.2102], ["Ga", 0.0, 0.25, 0.1682], ["Ga", 0.25, 0.0, 0.1682], ["Ga", 0.0, 0.75, 0.1682], ["Ga", 0.25, 0.5, 0.1682], ["Ga", 0.5, 0.25, 0.1682], ["Ga", 0.75, 0.0, 0.1682], ["Ga", 0.5, 0.75, 0.1682], ["Ga", 0.75, 0.5, 0.1682], ["As", 0.125, 0.125, 0.1261], ["As", 0.375, 0.375, 0.1261], ["As", 0.125, 0.625, 0.1261], ["As", 0.375, 0.875, 0.1261], ["As", 0.625, 0.125, 0.1261], ["As", 0.875, 0.375, 0.1261], ["As", 0.625, 0.625, 0.1261], ["As", 0.875, 0.875, 0.1261], ["Ga", 0.9946, 0.0022, 0.0844], ["Ga", 0.2492, 0.2503, 0.0834], ["Ga", 0.0063, 0.4938, 0.0832], ["Ga", 0.2523, 0.7473, 0.0845], ["Ga", 0.5018, 0.9992, 0.0853], ["Ga", 0.7457, 0.25, 0.0835], ["Ga", 0.4994, 0.4987, 0.0837], ["Ga", 0.7518, 0.7498, 0.0849], ["As", 0.1339, 0.373, 0.0374], ["As", 0.3708, 0.1162, 0.0439], ["As", 0.1137, 0.8663, 0.0438], ["As", 0.381, 0.6281, 0.0418], ["As", 0.6138, 0.3678, 0.0398], ["As", 0.8639, 0.1186, 0.0415], ["As", 0.6333, 0.8814, 0.0437], ["As", 0.8713, 0.6174, 0.0445], ["Ga", 0.9743, 0.2606, 0.0035], ["Ga", 0.2573, 0.9697, 0.0057], ["Ga", 0.0171, 0.7134, 0.0036], ["Ga", 0.2528, 0.52, 0.9963], ["Ga", 0.5026, 0.2235, 0.9988], ["Ga", 0.7238, 0.0156, 0.9943], ["Ga", 0.4943, 0.7759, 0.0041], ["Ga", 0.7587, 0.4814, 0.003], ["O", 0.6549, 0.3359, 0.8947], ["O", 0.2184, 0.7141, 0.8765], ["O", 0.9989, 0.2262, 0.7854], ["O", 0.216, 0.032, 0.9566], ["O", 0.8232, 0.1662, 0.6659], ["O", 0.0522, 0.2712, 0.7059], ["O", 0.5608, 0.7484, 0.9551], ["La", 0.622, 0.8304, 0.5153], ["La", 0.6949, 0.2704, 0.8309], ["O", 0.5056, 0.3734, 0.547], ["La", 0.9993, 0.9749, 0.9441], ["O", 0.0741, 0.4137, 0.9039], ["La", 0.7963, 0.2063, 0.5093], ["O", 0.0539, 0.5444, 0.8091], ["O", 0.0321, 0.5721, 0.6034], ["O", 0.1887, 0.368, 0.5138], ["La", 0.0747, 0.799, 0.7566], ["O", 0.0082, 0.2204, 0.5092], ["O", 0.789, 0.9491, 0.9502], ["La", 0.1377, 0.6722, 0.6467], ["La", 0.8422, 0.2205, 0.7308], ["La", 0.8588, 0.7074, 0.5885], ["La", 0.1786, 0.2882, 0.651], ["La", 0.4708, 0.1815, 0.5747], ["O", 0.8809, 0.2777, 0.8574], ["O", 0.1238, 0.0835, 0.635], ["O", 0.4302, 0.8821, 0.8866], ["Si", 0.3267, 0.4387, 0.7358], ["O", 0.9828, 0.7912, 0.6372], ["O", 0.6387, 0.6746, 0.7361], ["O", 0.7352, 0.7285, 0.4682], ["O", 0.2376, 0.3975, 0.7719], ["O", 0.2939, 0.1288, 0.8052], ["O", 0.3014, 0.1021, 0.5509], ["La", 0.9496, 0.0656, 0.836], ["La", 0.3066, 0.9382, 0.5086], ["La", 0.4473, 0.7611, 0.7497], ["La", 0.0779, 0.3391, 0.837], ["La", 0.0962, 0.1086, 0.5654], ["O", 0.0334, 0.9199, 0.8821], ["O", 0.3704, 0.868, 0.9829], ["O", 0.8262, 0.8906, 0.538], ["Si", 0.7816, 0.9933, 0.5695], ["O", 0.6711, 0.6396, 0.5481], ["O", 0.419, 0.8444, 0.6928], ["La", 0.0475, 0.4549, 0.7402], ["La", 0.2914, 0.9735, 0.6592], ["O", 0.3274, 0.5032, 0.9483], ["La", 0.0197, 0.4528, 0.5492], ["O", 0.746, 0.054, 0.819], ["O", 0.7173, 0.7717, 0.8616], ["O", 0.88, 0.5882, 0.8903], ["O", 0.535, 0.9164, 0.7882], ["La", 0.746, 0.915, 0.7537], ["La", 0.143, 0.1128, 0.7479], ["La", 0.8309, 0.2995, 0.618], ["O", 0.4302, 0.8166, 0.5485], ["O", 0.4265, 0.5662, 0.8686], ["O", 0.4908, 0.049, 0.6326], ["O", 0.0177, 0.4013, 0.4635], ["Si", 0.3539, 0.1838, 0.8452], ["O", 0.2879, 0.7879, 0.6125], ["O", 0.1036, 0.9319, 0.53], ["O", 0.0954, 0.9659, 0.7981], ["La", 0.8278, 0.627, 0.824], ["O", 0.2386, 0.4685, 0.6982], ["La", 0.4298, 0.0245, 0.9379], ["O", 0.3266, 0.0984, 0.8831], ["O", 0.8984, 0.8833, 0.4362], ["O", 0.9608, 0.7622, 0.9548], ["La", 0.2747, 0.5803, 0.8208], ["O", 0.0976, 0.1624, 0.8723], ["La", 0.5813, 0.5209, 0.5973], ["O", 0.8777, 0.7615, 0.7735], ["La", 0.8454, 0.3868, 0.9164], ["La", 0.5217, 0.2167, 0.6727], ["La", 0.7399, 0.5319, 0.4942], ["O", 0.3674, 0.2612, 0.629], ["O", 0.3961, 0.5537, 0.756], ["O", 0.1333, 0.6214, 0.9808], ["O", 0.0407, 0.3064, 0.5995], ["O", 0.0326, 0.6369, 0.7089], ["O", 0.5363, 0.539, 0.4698], ["La", 0.6043, 0.9305, 0.8502], ["La", 0.0049, 0.7969, 0.4928], ["O", 0.7821, 0.8499, 0.6903], ["La", 0.0712, 0.6178, 0.912], ["O", 0.7213, 0.5372, 0.9542], ["O", 0.6516, 0.128, 0.4473], ["O", 0.5979, 0.1049, 0.9768], ["O", 0.3681, 0.3824, 0.4425], ["La", 0.379, 0.4724, 0.5116], ["O", 0.2644, 0.7634, 0.7917], ["O", 0.1336, 0.9213, 0.705], ["O", 0.0057, 0.1873, 0.956], ["O", 0.174, 0.2098, 0.4535], ["O", 0.096, 0.6334, 0.4416], ["O", 0.3107, 0.3153, 0.86], ["O", 0.8151, 0.3747, 0.5475], ["O", 0.8722, 0.3746, 0.9865], ["O", 0.497, 0.1788, 0.8365], ["La", 0.4695, 0.3953, 0.9055], ["O", 0.5181, 0.7267, 0.6158], ["O", 0.8292, 0.4494, 0.7256], ["O", 0.7586, 0.5806, 0.6324], ["O", 0.6988, 0.4747, 0.8101], ["O", 0.328, 0.1167, 0.711], ["O", 0.6084, 0.0379, 0.714], ["O", 0.6261, 0.3226, 0.6255], ["La", 0.9407, 0.9788, 0.6646], ["O", 0.2136, 0.8131, 0.4674], ["La", 0.39, 0.6977, 0.9177], ["La", 0.1869, 0.2387, 0.9267], ["La", 0.6172, 0.4683, 0.7499], ["Si", 0.4, 0.7341, 0.5878], ["O", 0.4944, 0.9405, 0.4729], ["La", 0.822, 0.6484, 0.6955], ["La", 0.4818, 0.1152, 0.7618], ["O", 0.6467, 0.26, 0.759], ["O", 0.3787, 0.5977, 0.572], ["Si", 0.1017, 0.2972, 0.4824], ["O", 0.9285, 0.6292, 0.5252], ["O", 0.6623, 0.0506, 0.5492], ["O", 0.412, 0.2421, 0.9527], ["O", 0.7648, 0.9218, 0.6106], ["La", 0.5986, 0.8907, 0.6563], ["La", 0.7572, 0.7282, 0.9306], ["O", 0.7613, 0.3429, 0.4618], ["La", 0.2231, 0.9163, 0.8504], ["O", 0.9142, 0.0263, 0.735], ["O", 0.4356, 0.3515, 0.724], ["O", 0.8722, 0.1053, 0.5748]]}, "definitions": "The barrier for holes is the channel's valence edge less the insulator's, and that for electrons is the insulator's conduction edge less the channel's. By our own rule, the glass's valence edge passes over one filled level for every 20 anions, which in oxides usually puts it 0.2 to 0.7 eV under the highest, and with nitrogen can put it further. Its conduction edge passes over up to as many empty levels that are spread over fewer than ten atoms.", "run_times": ["r²SCAN and HSE06 on the channel's crystal in our DFT code (8 atoms): 46 s on 16 vCPUs (Intel Xeon).", "melt, quench and vibrations of the glass with PET-MAD, 6 runs (97 atoms): 786 to 857 s each on 4 vCPUs (Intel Xeon).", "r²SCAN relaxation of the glass in our DFT code, 6 runs (97 atoms): 129 to 767 s each on 16 vCPUs (AMD EPYC, Intel Xeon).", "levels of the glass in our DFT code, once with HSE06 and twice with dielectric-dependent PBE0, 6 runs (97 atoms): 252 to 488 s each on 16 vCPUs (AMD EPYC, Intel Xeon).", "melt and quench of the insulator on the channel with PET-MAD, 10 runs (220 atoms): 1,036 to 1,481 s each on 16 vCPUs (AMD EPYC).", "r²SCAN relaxation of the stack in our DFT code, 10 runs (220 atoms): 282 to 571 s each on 16 vCPUs (AMD EPYC, Intel Xeon)."]}